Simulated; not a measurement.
{"formula": "Ca2RhZn2", "space_group": "Immm", "property": "relaxed structure and formation energy", "method": {"name": "r²SCAN", "program": "dft", "known_error": "On alloys and other crystals with few anions or none in our tests, it missed measured formation enthalpies by 0.05 eV per atom and volumes by 1.5% on average. Its competing phases and elements may have used one too. Put on one zero, their energies agreed within 0.13 meV per atom in nine of ten, but about one magnetic run in fifty ended in another state."}, "notes": ["The hull is built from a list of measured and predicted phases of these elements, in the same method. Most of those were relaxed by a learned potential and then loosely by DFT, which in a few left the potential's cell as it was.", "In our tests the cohesive energies of 22 transition metals missed by 0.4 eV per atom on average, and a compound carries its elements' errors in proportion.", "The states at the Fermi level are averaged over about 0.1 eV.", "The formation energy is relative to fcc Ca, fcc Rh and hcp Zn.", "Our list of phases has no other structure of this formula, so none was compared."], "structure": {"cell": {"a": 4.39, "b": 5.29, "c": 9.221}, "sites": [["Ca", "4i", 0, 0, 0.3101], ["Rh", "2b", 0, 0.5, 0.5], ["Zn", "4g", 0, 0.2432, 0]], "relaxed_in": "r²SCAN", "before_relaxation": {"source": "a calculated one from the Alexandria database", "space_group": "Immm", "cell": {"a": 4.376, "b": 5.462, "c": 9.161}, "sites": [["Ca", "4i", 0, 0, 0.3065], ["Rh", "2b", 0, 0.5, 0.5], ["Zn", "4g", 0, 0.2476, 0]]}}, "values": {"formation_energy_eV_per_atom": -0.41, "energy_above_hull_meV_per_atom": 20, "cohesive_energy_eV_per_atom": 2.92, "band_gap_eV": 0.0, "states_at_fermi_level_per_eV_per_atom": 0.44, "unenhanced_sommerfeld_coefficient_mJ_per_K2_per_mol_of_atoms": 1.03, "density_g_per_cm3": 4.87, "volume_Å3_per_atom": 21.41, "magnetic_order": "none", "dimensions_of_bonding": 3, "is_polar": false, "nearest_neighbours_Å": {"Rh–Zn": 2.54, "Ca–Zn": 3.12}, "neighbours": {"Ca": "6 Zn (4 at 3.12 and 2 at 3.14 Å), 4 Rh (2 at 3.17 and 2 at 3.60 Å) and 5 Ca (1 at 3.50 and 4 at 3.61 Å)", "Rh": "4 Zn at 2.54 Å and 8 Ca (4 at 3.17 and 4 at 3.60 Å) [icosahedron]", "Zn": "2 Rh at 2.54 Å, 2 Zn at 2.57 and 2.72 Å and 6 Ca (4 at 3.12 and 2 at 3.14 Å)"}, "lowest_mixture_of_other_formulas": [{"formula": "Ca2RhZn3", "space_group": "P6_3/mmc", "share_of_atoms": 0.6, "formation_energy_eV_per_atom": -0.438, "structure_is_by_analogy": true}, {"formula": "Ca2RhZn", "space_group": "P2_1/m", "share_of_atoms": 0.4, "formation_energy_eV_per_atom": -0.418, "structure_is_from": "Alexandria"}], "energy_above_that_mixture_meV_per_atom": 20}, "notes_on_the_results": {"notes": ["DFT reaches this structure both by itself and after a learned potential has taken the relaxation's first steps. No distortion of lower symmetry was looked for, except any that an order of spins or orbitals brings, so the crystal may be unstable against one.", "The relaxed crystal is itself among the listed phases, one from Alexandria.", "No lower state came from starting with parallel spins."]}, "run_times": {"relaxation_and_ground_state": ["The learned potential PET-MAD, first guess at the structure, which DFT may not use (5 atoms): 11 s on 4 vCPUs (AMD EPYC).", "r²SCAN single point, 6 runs (5 atoms): from 8 s (96 k-points, spin-polarised) to 12 s (784 k-points) on 4 vCPUs (AMD EPYC), summing to 60 s.", "r²SCAN relaxation, 2 runs (5 atoms): 17 s (135 k-points, spin-polarised, 4 steps) and 20 s (432 k-points, 6 steps) on 4 vCPUs (AMD EPYC).", "r²SCAN single point with band energies (5 atoms, 432 k-points, bands at 306 k-points): 19 s on 4 vCPUs (AMD EPYC).", "Together these used 8.5 vCPU-minutes."]}}